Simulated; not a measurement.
{"material": "amorphous Al₀.₈Ge₀.₂O₁.₆ on 4H-SiC", "family": "amorphous insulators on GaN and silicon carbide", "design": {"channel": "4H-SiC", "host": "Al", "guest": "Ge", "share": 0.2, "nitrogen": 0}, "what": "band alignment of amorphous Al₀.₈Ge₀.₂O₁.₆ on 4H-SiC(0001)", "method": "The line-up is the mean of 10 stacks in r²SCAN, and the insulator's edges are the median of 6 vibrating cells in dielectric-dependent PBE0. All were quenched with the learned potential PET-MAD. The channel's edges are HSE06's, with spin–orbit coupling. The code is our DFT code, but for the channel's lattice and spin–orbit shift and the permittivity, which are VASP's. The interfaces are abrupt, with no interlayer. A stack has a gap if r²SCAN gives it over 0.3 eV at its one k-point. The others are averaged in, and the barriers are unsound if they are the majority. VASP is version 6.6.1, in our patched build r9 for the channel, and our patched build r10 for the permittivity. Stacks and cells of the glass are tested by their structures, with limits of our own, and those that fail are left out of the means. A stack fails if no chain of bonds leads through its insulator, if it holds a molecule of N₂, or if it partly crystallised. A cell of the glass fails for either of the last two reasons, and also counts as partly crystallised if neighbouring cations' bond-order vectors q₆ overlap by over 0.5 on average. One with a bond between two anions is also run in r²SCAN on 2×2×2 k-points, and fails unless it has a gap of at least 0.5 eV there. Any that fail several tests are counted under only one. The method's own check against measurements was made without these tests. PET-MAD gives forces in two ways, as the gradient of its energy and by a quicker direct prediction, which needn't agree with it. The glass alone was quenched with the gradient. The stacks, and the glasses in the method's own check against measurements, were quenched with the direct forces. On average, the middles of the stacks' films are 88% as dense as the glass. In 5 of the 10 stacks that count, a cation is bonded to only a few of the film's anions, all on one side, and so may be reduced. The optical permittivity is from r²SCAN in VASP.", "check_against_measurements": {"summary": "Barriers for holes were compared with 18 photoemission values from three groups, mostly of simple oxides on GaN. A change of insulator within one group's values was 0.63 eV off, against 1.03 eV for predicting no change, but among the metal oxides alone it was hardly better than predicting no change. Barriers for electrons failed the same check (1.6 eV off, no better than no change), and oxynitrides, the interface's own dipole and the other properties are unchecked.", "properties": {"barrier for holes": {"bar": "missed, with an error in a change of 0.63 eV, where 0.5 was allowed and predicting no change gives 1.03", "least_change_taken_as_resolved": "0.65 eV"}}, "failed": {"barrier for electrons": "an error in a change of 1.63 eV, against a bar of 0.50 and 1.60 for predicting no change"}}, "known_limit": "Against 12 measured cases on GaN and SiC, ten of this method's conduction edges were within about 0.8 eV, as often high as low. MgO's was about 3 eV too low, and that of an oxide of Al and Ti 1.5 eV too high. So a change in the barrier for electrons between insulators was no better than predicting none.", "caveats": ["By our own rule, a cell is partly crystallised if its cations' strongest Bragg peak is over half a perfect crystal's. Glassy ones have 0.15 to 0.4 of it, and some lie between.", "The hybrid's gaps of these glasses can miss those of real films by about 2 eV either way. Silica's is 9.9 eV against a measured 8.9 (Afanas'ev and Stesmans, 2000), and MgO's barriers on GaN are 2.3 eV for holes and 0.1 for electrons, against a measured 1.2 and 2.8 (Supardan and colleagues, 2019)."], "percent_of_stacks_with_a_gap": 50.0, "channel_gap_ev": 3.137, "values": {"electron_barrier_ev": null, "hole_barrier_ev": null, "insulator_gap_ev": 6.671, "density_g_cm3": 3.375, "optical_permittivity": 2.78}, "standard_errors_of_sampling": {"electron_barrier_ev": null, "hole_barrier_ev": null, "insulator_gap_ev": 0.192, "density_g_cm3": 0.072, "optical_permittivity": 0.045}, "tests_of_the_structures": {"stacks": {"calculated": 10, "passed": 10}, "cells_of_the_glass": {"calculated": 6, "passed": 6}}, "definitions": "The barrier for holes is the channel's valence edge less the insulator's, and that for electrons is the insulator's conduction edge less the channel's. By our own rule, the glass's valence edge passes over one filled level for every 20 anions, which in oxides usually puts it 0.2 to 0.7 eV under the highest, and with nitrogen can put it further. Its conduction edge passes over up to as many empty levels that are spread over fewer than ten atoms.", "notes_on_the_results": {"why_null": "Values of electron_barrier_ev and hole_barrier_ev that aren't known to be sound are left out."}, "run_times": ["r²SCAN and HSE06 on the channel's crystal in our DFT code (8 atoms): 8 s on 16 vCPUs (Intel Xeon).", "melt and quench of the insulator on the channel with PET-MAD, 10 runs (297 atoms): 915 to 1,976 s each on 16 vCPUs (AMD EPYC, Intel Xeon).", "r²SCAN relaxation of the stack in our DFT code, 10 runs (393 atoms): 153 to 537 s each on 16 vCPUs (AMD EPYC, Intel Xeon).", "melt, quench and vibrations of the glass with PET-MAD, on its energy's gradient, 6 runs (117 atoms): 3,536 to 3,741 s each on 4 vCPUs (AMD EPYC).", "r²SCAN relaxation of the glass in our DFT code, 6 runs (117 atoms): 115 to 601 s each on 16 vCPUs (AMD EPYC, Intel Xeon).", "levels of the glass in our DFT code, once with HSE06 and twice with dielectric-dependent PBE0, 6 runs (117 atoms): 158 to 299 s each on 16 vCPUs (AMD EPYC, Intel Xeon)."]}